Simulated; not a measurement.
{"material": "amorphous Ti₀.₈Sc₀.₂O₁.₆₃N₀.₁₈ on Si₃Ge", "family": "amorphous insulators on silicon, germanium and other cubic channels", "design": {"channel": "Si3Ge", "host": "Ti", "guest": "Sc", "share": 0.2, "nitrogen": 0.1}, "what": "one periodic stack of amorphous Ti₀.₈Sc₀.₂O₁.₆₃N₀.₁₈ and Si₃Ge(001), with two interfaces", "formula": "Sc9Ti35Ge24N9O86Si64", "method": "A stack is periodic, with two abrupt interfaces on Si₃Ge(001), and has no native oxide, interlayer, hydrogen or fixed charge. The insulator has just enough extra anions to take the electrons of the faces' cut bonds. The channel is an unstrained, ordered cell of eight atoms, and not a random alloy. The insulator was melted and quenched between the faces by the learned potential PET-MAD, with every mass set to 25 u, under restraints that keep the channel whole, its back bonds free of anions, the anions apart and the film unpolarised. Then r²SCAN relaxed it for up to about eight steps at one k-point, with the channel's inner planes held, and lined up the two sides by the potentials at their atoms. The insulator's edges are medians over 6 cells of the glass alone, which PET-MAD quenched and r²SCAN relaxed. They are from PBE0 with 1/ε∞ of exact exchange, in one snapshot of PET-MAD's zero-point and 300 K vibrations. The channel's edges are HSE06's at r²SCAN's lattice, with the valence edge raised as spin–orbit coupling raises r²SCAN's. The code is our DFT code, but for the channel's lattice and spin–orbit shift and the glass's ε∞, which are VASP's.", "check_against_measurements": {"summary": "This method failed its check, against internal photoemission from one group on 12 channels and photoemission from seven groups on silicon. Between channels, a change in the insulator's conduction edge over the channel's valence edge was 0.68 eV off (root mean square), where 0.5 was allowed and predicting no change gives 0.70. A change of insulator was 0.69 eV off for electrons, against 0.64, and 0.87 for holes, against 0.92. Without silica, both were about twice as far off as predicting no change. Against internal photoemission, the conduction edges of insulators other than silica lay 0.5 eV too low on silicon, on average, and 0.5 eV too high on germanium. Barriers for holes were 0.7 eV too high on average, and Al₂O₃'s and HfO₂'s on silicon 0.9 to 2.3 eV too high. Nine of the alloy channels weren't compared, SiGe among them. The channel's gap, which the barrier for electrons subtracts, is unchecked, as are the density, the permittivity and the bonds.", "properties": {}}, "caveats": ["The potential feels no long-range field, and it sets where the ions near the interface end up, and so the interface's dipole. Melting eight pairs again in r²SCAN moved their mean barriers by up to 0.7 eV, and the standard errors leave that out.", "A stack has a gap if r²SCAN gives it over 0.3 eV at its one k-point. The others are averaged in, and the mean is unsound if they are the majority.", "By our own rule, a cell is partly crystallised if its cations' strongest Bragg peak is over half a perfect crystal's. Glassy ones have 0.15 to 0.4 of it, and some lie between.", "The hybrid's gaps of these glasses can miss those of real films by about 2 eV either way. Silica's is 9.9 eV against a measured 8.9 (Afanas'ev and Stesmans, 2000)."], "against_photoemission": "This very pair wasn't compared. In the check's TiO₂ on Si, the barrier for holes is 1.13 eV above one group's measured value. Nitrogen moves the valence edge, and this design may miss by another amount.", "this_stack": {"electron_barrier_ev": null, "hole_barrier_ev": null, "r2scan_gap_at_one_k_point_ev": 0.257}, "mean_of_all_stacks": {"electron_barrier_ev": null, "hole_barrier_ev": null, "percent_with_a_gap": 30.0}, "partly_crystallised": false, "strongest_bragg_peak_of_the_cations": 0.214, "mean_atom_of_the_channel_faces": {"bonds_to_insulator_anions": 2.0, "bonds_to_insulator_cations": 0.0, "bonds_along_the_face": 0.0, "share_with_under_four_bonds": 0.0}, "largest_force_left_ev_angstrom": 0.206, "quench_ps": 14.1, "structure_from_learned_potential": {"lattice_angstrom": [[10.99, 0.0, 0.0], [0.0, 10.99, 0.0], [0.0, 0.0, 31.057]], "sites_fractional": [["Si", 0.0458, 0.0624, 0.4451], ["Si", 0.2525, 0.2535, 0.4286], ["Si", 0.0337, 0.5139, 0.4524], ["Si", 0.2384, 0.7228, 0.4448], ["Si", 0.517, 0.0259, 0.4444], ["Si", 0.7283, 0.2239, 0.4396], ["Si", 0.4538, 0.45, 0.4419], ["Si", 0.7431, 0.7714, 0.4437], ["Ge", 0.1144, 0.3841, 0.3958], ["Si", 0.3838, 0.1227, 0.3943], ["Ge", 0.1254, 0.8798, 0.4062], ["Si", 0.375, 0.6173, 0.3996], ["Ge", 0.6166, 0.3679, 0.3987], ["Si", 0.8829, 0.129, 0.3983], ["Ge", 0.6152, 0.8792, 0.3974], ["Si", 0.8791, 0.6289, 0.4077], ["Si", 0.9966, 0.2526, 0.3525], ["Ge", 0.2498, 0.9949, 0.3546], ["Si", 0.9988, 0.7516, 0.3584], ["Ge", 0.2499, 0.5028, 0.3523], ["Si", 0.5008, 0.2487, 0.3511], ["Ge", 0.7533, 0.001, 0.3541], ["Si", 0.4962, 0.7461, 0.3547], ["Ge", 0.7535, 0.5042, 0.3581], ["Si", 0.1236, 0.1264, 0.3096], ["Si", 0.3764, 0.3736, 0.3096], ["Si", 0.1236, 0.6264, 0.3096], ["Si", 0.3764, 0.8736, 0.3096], ["Si", 0.6236, 0.1264, 0.3096], ["Si", 0.8764, 0.3736, 0.3096], ["Si", 0.6236, 0.6264, 0.3096], ["Si", 0.8764, 0.8736, 0.3096], ["Si", 0.9986, 0.0014, 0.2664], ["Si", 0.2514, 0.2486, 0.2664], ["Si", 0.9986, 0.5014, 0.2664], ["Si", 0.2514, 0.7486, 0.2664], ["Si", 0.4986, 0.0014, 0.2664], ["Si", 0.7514, 0.2486, 0.2664], ["Si", 0.4986, 0.5014, 0.2664], ["Si", 0.7514, 0.7486, 0.2664], ["Ge", 0.1236, 0.3736, 0.2221], ["Si", 0.3764, 0.1264, 0.2221], ["Ge", 0.1236, 0.8736, 0.2221], ["Si", 0.3764, 0.6264, 0.2221], ["Ge", 0.6236, 0.3736, 0.2221], ["Si", 0.8764, 0.1264, 0.2221], ["Ge", 0.6236, 0.8736, 0.2221], ["Si", 0.8764, 0.6264, 0.2221], ["Si", 0.9986, 0.2486, 0.1769], ["Ge", 0.2514, 0.0014, 0.1769], ["Si", 0.9986, 0.7486, 0.1769], ["Ge", 0.2514, 0.5014, 0.1769], ["Si", 0.4986, 0.2486, 0.1769], ["Ge", 0.7514, 0.0014, 0.1769], ["Si", 0.4986, 0.7486, 0.1769], ["Ge", 0.7514, 0.5014, 0.1769], ["Si", 0.1236, 0.1264, 0.1327], ["Si", 0.3764, 0.3736, 0.1327], ["Si", 0.1236, 0.6264, 0.1327], ["Si", 0.3764, 0.8736, 0.1327], ["Si", 0.6236, 0.1264, 0.1327], ["Si", 0.8764, 0.3736, 0.1327], ["Si", 0.6236, 0.6264, 0.1327], ["Si", 0.8764, 0.8736, 0.1327], ["Si", 0.997, 0.0012, 0.0902], ["Si", 0.2584, 0.2453, 0.0891], ["Si", 0.0011, 0.4961, 0.0878], ["Si", 0.253, 0.7508, 0.0894], ["Si", 0.5008, 0.997, 0.0873], ["Si", 0.7446, 0.2567, 0.0884], ["Si", 0.5009, 0.4982, 0.0874], ["Si", 0.7545, 0.7481, 0.0886], ["Ge", 0.1352, 0.3684, 0.0446], ["Si", 0.3804, 0.1245, 0.042], ["Ge", 0.1203, 0.8729, 0.0466], ["Si", 0.3863, 0.6352, 0.0454], ["Ge", 0.6149, 0.3674, 0.0378], ["Si", 0.877, 0.1347, 0.0486], ["Ge", 0.6326, 0.8725, 0.0425], ["Si", 0.8766, 0.6236, 0.0436], ["Si", 0.0198, 0.2264, 0.0039], ["Ge", 0.2273, 0.0146, 0.9993], ["Si", 0.0207, 0.7297, 0.0013], ["Ge", 0.2443, 0.524, 0.0024], ["Si", 0.517, 0.214, 0.9908], ["Ge", 0.7498, 0.0242, 0.9994], ["Si", 0.5256, 0.7339, 0.9974], ["Ge", 0.7319, 0.5207, 0.9951], ["O", 0.2026, 0.2702, 0.9026], ["Ti", 0.8563, 0.5437, 0.7311], ["O", 0.1363, 0.6211, 0.458], ["Ti", 0.7197, 0.8799, 0.6428], ["N", 0.0133, 0.4409, 0.5008], ["Ti", 0.3795, 0.9039, 0.9193], ["O", 0.6053, 0.3192, 0.6863], ["Ti", 0.4559, 0.9433, 0.6271], ["O", 0.7917, 0.2291, 0.6389], ["O", 0.0794, 0.9015, 0.8007], ["O", 0.1082, 0.3261, 0.7351], ["Sc", 0.465, 0.8594, 0.8221], ["Ti", 0.9165, 0.3679, 0.6359], ["O", 0.3457, 0.3499, 0.4536], ["Ti", 0.4622, 0.6679, 0.615], ["Ti", 0.3873, 0.1577, 0.7911], ["Sc", 0.568, 0.9444, 0.7344], ["O", 0.1548, 0.3946, 0.8327], ["N", 0.2385, 0.9622, 0.9441], ["Ti", 0.8079, 0.6084, 0.6302], ["O", 0.0012, 0.179, 0.8008], ["O", 0.9561, 0.672, 0.7322], ["Ti", 0.4564, 0.3545, 0.7262], ["O", 0.0658, 0.0726, 0.6182], ["Ti", 0.6991, 0.1402, 0.5968], ["Ti", 0.1413, 0.6199, 0.6236], ["O", 0.9752, 0.7872, 0.9556], ["Ti", 0.3481, 0.8907, 0.5247], ["Ti", 0.0957, 0.3846, 0.5618], ["O", 0.2124, 0.7772, 0.7158], ["O", 0.1562, 0.0079, 0.692], ["O", 0.5692, 0.795, 0.7734], ["Ti", 0.6111, 0.3819, 0.631], ["O", 0.5876, 0.2628, 0.5901], ["O", 0.2084, 0.9565, 0.5379], ["O", 0.5415, 0.7893, 0.6435], ["O", 0.4437, 0.6448, 0.7227], ["O", 0.881, 0.3914, 0.6956], ["O", 0.795, 0.4845, 0.9436], ["N", 0.8606, 0.8717, 0.8733], ["Ti", 0.9327, 0.411, 0.9219], ["O", 0.4507, 0.2507, 0.9474], ["Ti", 0.1737, 0.9078, 0.7487], ["N", 0.682, 0.3952, 0.836], ["O", 0.9265, 0.8813, 0.5511], ["O", 0.5639, 0.4453, 0.7568], ["O", 0.6214, 0.634, 0.979], ["O", 0.1265, 0.6327, 0.9912], ["Ti", 0.1858, 0.8018, 0.8362], ["Sc", 0.2344, 0.4494, 0.8953], ["O", 0.4788, 0.0235, 0.8962], ["O", 0.7617, 0.6068, 0.6846], ["Ti", 0.99, 0.0303, 0.6779], ["O", 0.1421, 0.5441, 0.6786], ["Sc", 0.7011, 0.9859, 0.8952], ["O", 0.8206, 0.8784, 0.7897], ["O", 0.0855, 0.1046, 0.983], ["O", 0.4319, 0.9576, 0.6892], ["Ti", 0.8546, 0.8081, 0.738], ["O", 0.16, 0.1571, 0.4533], ["O", 0.7231, 0.8488, 0.7033], ["O", 0.1004, 0.8381, 0.8858], ["Ti", 0.6094, 0.591, 0.516], ["O", 0.8101, 0.8813, 0.4694], ["O", 0.2714, 0.0512, 0.7541], ["O", 0.6306, 0.1192, 0.4557], ["O", 0.4643, 0.8104, 0.9587], ["Ti", 0.56, 0.623, 0.7665], ["O", 0.3257, 0.0596, 0.625], ["O", 0.7654, 0.7548, 0.6081], ["O", 0.6276, 0.1197, 0.9787], ["O", 0.4347, 0.1833, 0.7252], ["Ti", 0.4971, 0.407, 0.8223], ["O", 0.3985, 0.3973, 0.8692], ["N", 0.5249, 0.2202, 0.8283], ["O", 0.7738, 0.2527, 0.7633], ["Sc", 0.0327, 0.9641, 0.9286], ["O", 0.9663, 0.3082, 0.9654], ["Ti", 0.0999, 0.2292, 0.8591], ["N", 0.9367, 0.4512, 0.7822], ["O", 0.4024, 0.8497, 0.5798], ["O", 0.7646, 0.0999, 0.8497], ["Ti", 0.6912, 0.2319, 0.8203], ["O", 0.5218, 0.6488, 0.5598], ["Ti", 0.2848, 0.6274, 0.7108], ["Ti", 0.1946, 0.178, 0.6146], ["Sc", 0.0774, 0.9183, 0.5806], ["Sc", 0.9822, 0.7006, 0.8949], ["O", 0.3076, 0.766, 0.4884], ["Ti", 0.7661, 0.7809, 0.8382], ["Ti", 0.3173, 0.0842, 0.6962], ["O", 0.3367, 0.8142, 0.8705], ["O", 0.983, 0.0579, 0.4921], ["Ti", 0.9584, 0.2791, 0.7582], ["O", 0.838, 0.6285, 0.8593], ["O", 0.2194, 0.559, 0.7606], ["O", 0.2003, 0.2562, 0.5619], ["O", 0.0959, 0.7699, 0.6139], ["O", 0.3382, 0.4357, 0.6967], ["O", 0.0374, 0.0794, 0.8775], ["O", 0.1096, 0.649, 0.8352], ["Ti", 0.8014, 0.5057, 0.8195], ["O", 0.4527, 0.9809, 0.4888], ["O", 0.8178, 0.9983, 0.9481], ["Ti", 0.1051, 0.5119, 0.7975], ["O", 0.5161, 0.5131, 0.6304], ["O", 0.2599, 0.2308, 0.6684], ["O", 0.9545, 0.3165, 0.8747], ["O", 0.7896, 0.2888, 0.481], ["O", 0.9614, 0.5483, 0.6254], ["O", 0.9249, 0.3374, 0.5703], ["O", 0.6241, 0.8426, 0.8605], ["Ti", 0.8586, 0.3943, 0.5191], ["Ti", 0.8543, 0.9775, 0.5153], ["N", 0.6127, 0.005, 0.6183], ["O", 0.9749, 0.9104, 0.7215], ["O", 0.4908, 0.0123, 0.7882], ["O", 0.3091, 0.6557, 0.6388], ["O", 0.17, 0.525, 0.5753], ["O", 0.2785, 0.154, 0.8351], ["O", 0.4935, 0.5895, 0.8172], ["O", 0.7557, 0.5212, 0.5277], ["O", 0.9282, 0.1595, 0.7075], ["O", 0.3778, 0.3353, 0.7804], ["O", 0.2948, 0.4942, 0.9508], ["O", 0.7625, 0.0879, 0.547], ["O", 0.6754, 0.0827, 0.7109], ["O", 0.7538, 0.4553, 0.6146], ["Sc", 0.9324, 0.0049, 0.8291], ["Ti", 0.1762, 0.3773, 0.686], ["N", 0.0835, 0.3318, 0.631], ["Ti", 0.7478, 0.2177, 0.7036], ["O", 0.5092, 0.4874, 0.4881], ["O", 0.6491, 0.7043, 0.4765], ["N", 0.7468, 0.6123, 0.7748], ["Sc", 0.3971, 0.2068, 0.8875], ["O", 0.8635, 0.9661, 0.6442], ["O", 0.047, 0.5274, 0.9113], ["O", 0.2931, 0.8357, 0.7905]]}, "structure_after_r2scan": {"lattice_angstrom": [[10.99, 0.0, 0.0], [0.0, 10.99, 0.0], [0.0, 0.0, 31.057]], "sites_fractional": [["Si", 0.0454, 0.0557, 0.4445], ["Si", 0.2514, 0.2481, 0.4295], ["Si", 0.0321, 0.5106, 0.4539], ["Si", 0.2366, 0.7161, 0.4454], ["Si", 0.5164, 0.0218, 0.4442], ["Si", 0.7259, 0.2193, 0.4395], ["Si", 0.4525, 0.4425, 0.4428], ["Si", 0.7422, 0.7607, 0.4429], ["Ge", 0.1136, 0.3802, 0.3973], ["Si", 0.3835, 0.1204, 0.3948], ["Ge", 0.1265, 0.8753, 0.4068], ["Si", 0.3748, 0.6123, 0.401], ["Ge", 0.6148, 0.3642, 0.3989], ["Si", 0.883, 0.1275, 0.3988], ["Ge", 0.6143, 0.8736, 0.398], ["Si", 0.8801, 0.6238, 0.408], ["Si", 0.9954, 0.2515, 0.3525], ["Ge", 0.2494, 0.9937, 0.3546], ["Si", 0.9988, 0.7493, 0.3582], ["Ge", 0.2484, 0.5007, 0.3527], ["Si", 0.4991, 0.2465, 0.3509], ["Ge", 0.7522, 0.9995, 0.3544], ["Si", 0.4938, 0.743, 0.3546], ["Ge", 0.752, 0.502, 0.3579], ["Si", 0.1236, 0.1264, 0.3096], ["Si", 0.3764, 0.3736, 0.3096], ["Si", 0.1236, 0.6264, 0.3096], ["Si", 0.3764, 0.8736, 0.3096], ["Si", 0.6236, 0.1264, 0.3096], ["Si", 0.8764, 0.3736, 0.3096], ["Si", 0.6236, 0.6264, 0.3096], ["Si", 0.8764, 0.8736, 0.3096], ["Si", 0.9986, 0.0014, 0.2664], ["Si", 0.2514, 0.2486, 0.2664], ["Si", 0.9986, 0.5014, 0.2664], ["Si", 0.2514, 0.7486, 0.2664], ["Si", 0.4986, 0.0014, 0.2664], ["Si", 0.7514, 0.2486, 0.2664], ["Si", 0.4986, 0.5014, 0.2664], ["Si", 0.7514, 0.7486, 0.2664], ["Ge", 0.1236, 0.3736, 0.2221], ["Si", 0.3764, 0.1264, 0.2221], ["Ge", 0.1236, 0.8736, 0.2221], ["Si", 0.3764, 0.6264, 0.2221], ["Ge", 0.6236, 0.3736, 0.2221], ["Si", 0.8764, 0.1264, 0.2221], ["Ge", 0.6236, 0.8736, 0.2221], ["Si", 0.8764, 0.6264, 0.2221], ["Si", 0.9986, 0.2486, 0.1769], ["Ge", 0.2514, 0.0014, 0.1769], ["Si", 0.9986, 0.7486, 0.1769], ["Ge", 0.2514, 0.5014, 0.1769], ["Si", 0.4986, 0.2486, 0.1769], ["Ge", 0.7514, 0.0014, 0.1769], ["Si", 0.4986, 0.7486, 0.1769], ["Ge", 0.7514, 0.5014, 0.1769], ["Si", 0.1236, 0.1264, 0.1327], ["Si", 0.3764, 0.3736, 0.1327], ["Si", 0.1236, 0.6264, 0.1327], ["Si", 0.3764, 0.8736, 0.1327], ["Si", 0.6236, 0.1264, 0.1327], ["Si", 0.8764, 0.3736, 0.1327], ["Si", 0.6236, 0.6264, 0.1327], ["Si", 0.8764, 0.8736, 0.1327], ["Si", 0.996, 0.0028, 0.0898], ["Si", 0.253, 0.2502, 0.0898], ["Si", 0.9984, 0.4997, 0.0878], ["Si", 0.2515, 0.7514, 0.0894], ["Si", 0.4982, 0.9995, 0.0886], ["Si", 0.7442, 0.2564, 0.0881], ["Si", 0.499, 0.4999, 0.088], ["Si", 0.7517, 0.7517, 0.0889], ["Ge", 0.13, 0.3722, 0.0442], ["Si", 0.3785, 0.1306, 0.0448], ["Ge", 0.1219, 0.877, 0.046], ["Si", 0.3804, 0.632, 0.0454], ["Ge", 0.6132, 0.3723, 0.0386], ["Si", 0.8733, 0.1323, 0.0471], ["Ge", 0.6257, 0.8755, 0.0437], ["Si", 0.8778, 0.6325, 0.0437], ["Si", 0.016, 0.2297, 0.0039], ["Ge", 0.2331, 0.0218, 0.0011], ["Si", 0.0233, 0.7355, 0.0005], ["Ge", 0.2407, 0.5229, 0.0009], ["Si", 0.509, 0.2211, 0.994], ["Ge", 0.7374, 0.0244, 0.9999], ["Si", 0.5193, 0.7345, 0.0002], ["Ge", 0.7292, 0.5291, 0.9993], ["O", 0.1864, 0.2677, 0.897], ["Ti", 0.873, 0.5238, 0.7336], ["O", 0.1343, 0.6175, 0.4616], ["Ti", 0.7222, 0.8626, 0.6425], ["N", 0.0076, 0.4382, 0.5034], ["Ti", 0.3861, 0.9044, 0.9196], ["O", 0.6053, 0.3082, 0.6864], ["Ti", 0.4573, 0.9316, 0.6269], ["O", 0.7968, 0.2118, 0.64], ["O", 0.0832, 0.9052, 0.7986], ["O", 0.1098, 0.3004, 0.7321], ["Sc", 0.4654, 0.8297, 0.819], ["Ti", 0.9131, 0.3462, 0.6352], ["O", 0.3431, 0.3446, 0.4552], ["Ti", 0.463, 0.6601, 0.6136], ["Ti", 0.3915, 0.1275, 0.7924], ["Sc", 0.5737, 0.9187, 0.7327], ["O", 0.1329, 0.4075, 0.8332], ["N", 0.2506, 0.9774, 0.9443], ["Ti", 0.8407, 0.6049, 0.6289], ["O", 0.0021, 0.1743, 0.8033], ["O", 0.973, 0.6515, 0.755], ["Ti", 0.4455, 0.3323, 0.7272], ["O", 0.069, 0.0551, 0.6174], ["Ti", 0.7002, 0.1284, 0.597], ["Ti", 0.1495, 0.604, 0.6213], ["O", 0.9849, 0.7977, 0.9542], ["Ti", 0.3517, 0.8821, 0.5244], ["Ti", 0.089, 0.3828, 0.5631], ["O", 0.2133, 0.7632, 0.7135], ["O", 0.1577, 0.9995, 0.6915], ["O", 0.582, 0.7686, 0.7731], ["Ti", 0.6107, 0.3769, 0.6324], ["O", 0.5966, 0.2579, 0.5911], ["O", 0.2127, 0.9492, 0.5382], ["O", 0.5465, 0.775, 0.6431], ["O", 0.4403, 0.6283, 0.7232], ["O", 0.8857, 0.3792, 0.6957], ["O", 0.7901, 0.4948, 0.9467], ["N", 0.8531, 0.8582, 0.8714], ["Ti", 0.9223, 0.4222, 0.9244], ["O", 0.4371, 0.2482, 0.9503], ["Ti", 0.1746, 0.896, 0.7462], ["N", 0.678, 0.3814, 0.8366], ["O", 0.9267, 0.8699, 0.5515], ["O", 0.5517, 0.4204, 0.7588], ["O", 0.6181, 0.6382, 0.9816], ["O", 0.1257, 0.6354, 0.9902], ["Ti", 0.1881, 0.8096, 0.8358], ["Sc", 0.2304, 0.445, 0.8919], ["O", 0.4939, 0.0218, 0.902], ["O", 0.8516, 0.6409, 0.6853], ["Ti", 0.9911, 0.015, 0.6762], ["O", 0.1373, 0.5293, 0.6768], ["Sc", 0.69, 0.976, 0.8937], ["O", 0.826, 0.8533, 0.7863], ["O", 0.0908, 0.1115, 0.9836], ["O", 0.4328, 0.9397, 0.6884], ["Ti", 0.8692, 0.7825, 0.7352], ["O", 0.1587, 0.1509, 0.4541], ["O", 0.726, 0.8341, 0.7025], ["O", 0.094, 0.8567, 0.8829], ["Ti", 0.6097, 0.5793, 0.5161], ["O", 0.8034, 0.8695, 0.4715], ["O", 0.2762, 0.0355, 0.7526], ["O", 0.6295, 0.1146, 0.4566], ["O", 0.4573, 0.8062, 0.96], ["Ti", 0.5564, 0.5991, 0.7658], ["O", 0.3313, 0.0482, 0.6245], ["O", 0.7691, 0.7371, 0.607], ["O", 0.6216, 0.1304, 0.9835], ["O", 0.4387, 0.1641, 0.7222], ["Ti", 0.4944, 0.3831, 0.8213], ["O", 0.3933, 0.376, 0.8682], ["N", 0.5325, 0.2029, 0.8244], ["O", 0.7758, 0.2383, 0.7626], ["Sc", 0.0555, 0.9743, 0.9307], ["O", 0.9625, 0.3078, 0.9639], ["Ti", 0.0598, 0.2449, 0.8594], ["N", 0.9377, 0.4282, 0.7818], ["O", 0.4014, 0.8351, 0.5807], ["O", 0.7675, 0.0857, 0.8479], ["Ti", 0.6963, 0.218, 0.8192], ["O", 0.5223, 0.6426, 0.5591], ["Ti", 0.282, 0.6133, 0.7093], ["Ti", 0.1913, 0.1682, 0.6127], ["Sc", 0.0806, 0.9023, 0.5787], ["Sc", 0.9803, 0.7096, 0.8929], ["O", 0.3089, 0.7583, 0.4891], ["Ti", 0.761, 0.7702, 0.8361], ["Ti", 0.3215, 0.071, 0.6937], ["O", 0.3375, 0.8198, 0.8699], ["O", 0.9836, 0.0448, 0.492], ["Ti", 0.9622, 0.2632, 0.7565], ["O", 0.8374, 0.6196, 0.8544], ["O", 0.2128, 0.5486, 0.7603], ["O", 0.187, 0.2487, 0.561], ["O", 0.0918, 0.751, 0.6121], ["O", 0.3335, 0.4226, 0.6976], ["O", 0.0175, 0.0894, 0.8813], ["O", 0.1115, 0.6587, 0.8381], ["Ti", 0.8005, 0.4845, 0.8191], ["O", 0.4526, 0.9757, 0.4891], ["O", 0.7888, 0.9874, 0.9476], ["Ti", 0.0914, 0.5306, 0.7966], ["O", 0.5119, 0.5028, 0.6299], ["O", 0.2656, 0.2205, 0.6655], ["O", 0.9222, 0.3334, 0.8732], ["O", 0.7833, 0.2863, 0.4816], ["O", 0.9783, 0.5218, 0.6128], ["O", 0.9137, 0.3212, 0.5711], ["O", 0.6171, 0.829, 0.8593], ["Ti", 0.8532, 0.3857, 0.5207], ["Ti", 0.855, 0.9662, 0.5153], ["N", 0.6162, 0.9925, 0.6192], ["O", 0.9857, 0.8855, 0.7179], ["O", 0.4957, 0.9841, 0.7867], ["O", 0.3105, 0.6447, 0.6401], ["O", 0.1899, 0.5076, 0.5746], ["O", 0.3053, 0.107, 0.8392], ["O", 0.4884, 0.5736, 0.8165], ["O", 0.7517, 0.5106, 0.5342], ["O", 0.9256, 0.139, 0.7079], ["O", 0.3683, 0.3057, 0.7809], ["O", 0.2836, 0.4893, 0.9484], ["O", 0.7652, 0.0781, 0.5478], ["O", 0.6708, 0.0681, 0.712], ["O", 0.7578, 0.4587, 0.6275], ["Sc", 0.9364, 0.9922, 0.8324], ["Ti", 0.1748, 0.3608, 0.6841], ["N", 0.0801, 0.3105, 0.6318], ["Ti", 0.7438, 0.2016, 0.7039], ["O", 0.5121, 0.4719, 0.4896], ["O", 0.6497, 0.6871, 0.475], ["N", 0.7416, 0.5676, 0.7687], ["Sc", 0.3864, 0.195, 0.8913], ["O", 0.8655, 0.9503, 0.6434], ["O", 0.0365, 0.5335, 0.9119], ["O", 0.2918, 0.8191, 0.7886]]}, "definitions": "The barrier for holes is the channel's valence edge less the insulator's, and that for electrons is the insulator's conduction edge less the channel's. By our own rule, the glass's valence edge passes over one filled level for every 20 anions, which in oxides usually puts it 0.2 to 0.7 eV under the highest, and with nitrogen can put it further. Its conduction edge passes over up to as many empty levels that are spread over fewer than ten atoms.", "notes_on_the_results": {"why_null": "Most of this design's stacks have no gap, so charge can cross their interfaces and pin the line-up. The mean barriers are left null, as are those of each stack with no gap."}, "run_times": ["r²SCAN and HSE06 on the channel's crystal in our DFT code (8 atoms): 120 s on 16 vCPUs (Intel Xeon).", "melt, quench and vibrations of the glass with PET-MAD, 6 runs (112 atoms): 1,209 to 1,561 s each on 4 vCPUs (Intel Xeon).", "r²SCAN relaxation of the glass in our DFT code, 6 runs (112 atoms): 250 to 831 s each on 16 vCPUs (AMD EPYC, Intel Xeon).", "levels of the glass in our DFT code, once with HSE06 and twice with dielectric-dependent PBE0, 6 runs (112 atoms): 545 to 1,407 s each on 16 vCPUs (AMD EPYC, Intel Xeon).", "melt and quench of the insulator on the channel with PET-MAD, 10 runs (227 atoms): 478 to 1,334 s each on 16 vCPUs (AMD EPYC, Intel Xeon).", "r²SCAN relaxation of the stack in our DFT code, 10 runs (227 atoms): 184 to 626 s each on 16 vCPUs (AMD EPYC, Intel Xeon)."]}